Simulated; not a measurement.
{"property": "core-level binding energies and their shifts (XPS)", "surface": "α-cristobalite SiO₂(101) with 4.9 single silanols per nm²", "species": "What this step leaves on the surface.", "step": "Co-reactant's ligand exchange, on α-cristobalite SiO₂(101) with 4.9 single silanols per nm²: first VO(OiPr)₃ binds at O–H and loses OiPr as iPrOH; and in this step H₂O replaces the grafted group's OiPr with OH, releasing iPrOH", "equation": "O–VO(OiPr)₂* + H₂O → O–VO(OH)(OiPr)* + iPrOH", "notation": "A star marks what is bound to the surface. The atoms before a grafted atom count the surface's hydrogens that its ligands have taken, and it may be bonded to more. OiPr is isopropoxo.", "molecules": ["VO(OiPr)₃, triisopropoxooxovanadium", "H₂O, water", "iPrOH, isopropanol"], "structure_from": "r²SCAN+rVV10 in our DFT code relaxed it, after a search with a learned potential. In that functional the step's energy is +0.28 eV, where a negative one is downhill. That doesn't show that the step occurs, and the product may have lower forms.", "series": ["Core levels after a step on α-cristobalite SiO₂(101) with 4.9 single silanols per nm²: first VOL₃ binds at O–H and loses L as HL; and in this step H₂O replaces the grafted group's L with OH, releasing HL, changing the ligand L"], "slab": "The slab was cut from the bulk crystal, with two sheets of tetrahedra. Its lowest layers are held at the bulk's places, and their cut bonds are capped with H. Its top was annealed with the learned potential PET-MAD-S 1.6, and r²SCAN+rVV10 then chose among several forms. Here its cell has 67 O, 32 Si, 23 H, V and 3 C in all, on 1.63 nm², which makes 0.61 of the added species per nm².", "definition": "A binding energy is the energy that takes one electron out of that atom's core shell, with the other electrons relaxed and the nuclei held, as in the main line of an X-ray photoelectron spectrum (XPS). It counts from the clean face's vacuum level, with the substrate's own lines held where they are on the clean face, as spectra are aligned in practice. A measured spectrum counts from the sample's Fermi level, and so lies several eV lower, so it's the distances between the lines here, the substrate's included, that compare with one. A shift is this line less the other, so that a positive one is a higher binding energy. Its initial-state part is the change in the depth of the shell's Kohn–Sham level without a hole, and its final-state part is the rest, which is negative where the hole is better screened. Satellites, multiplets and vibrations are left out.", "method": "Plane-wave PAW DFT in VASP 6.6.1, in r²SCAN, HSE06 and PBEsol, all on that one structure, with a cutoff of 450 eV, real-space projectors, Gaussian smearing of 0.05 eV, the Γ point, and the Coulomb kernel cut off across the vacuum. The PAW files are O, Si_GW, H, V_sv and C. Each energy is the difference of two self-consistent total energies, with and without the hole (ΔSCF). The hole is spherical and has no spin, and the rest of the core is frozen. The runs have no spin. The electron leaves the slab. Our own classical correction turns the thin slab, with a hole in every cell, into a thick solid with one hole. It treats the hole as a charge in a layered dielectric (after Komsa and Pasquarello, Phys. Rev. Lett. 110, 095505, 2013), whose permittivity is the slab's own answer to a field in r²SCAN. With a hole the bands' fillings are held, with few or no empty bands, so VASP's warnings of too few bands and of their order are expected. The energy is minimised until a step gains under 3 meV, or for at most 16 steps (twice, if those still gain over 30), in PBEsol from the ground state's orbitals, and then in each other functional from the last one's. That aims at the state which grows out of the ground state, though where the hole pulls an empty level down, electrons can drift into it. Charges are Bader's, from critic2, and count the hole's own. They're only a rough guide to a shift, since a hole makes its atom's basin swell, and the border between two atoms of one element moves easily. So a species' gain of Bader electrons overstates what the hole draws from the slab, most of all where its atom is bonded to the surface. A bond here is a distance within about 0.4 Å of the sum of two covalent radii.", "scale": "The calculation gives only differences, so each functional is made to match one measured line of each element, which no shift depends on: V 2p3/2 at 512.1 eV from the Fermi level in vanadium (as given by the X-Ray Data Booklet), with HSE06 made to match r²SCAN on VOCl3 gas instead; O 1s at 539.9 eV in H2O gas (as given by Ozaki et al., 2016); C 1s at 290.84 eV in CH4 gas (as given by Wang and Chong, 2025); Si 2p3/2 at 107.1 eV in SiH4 gas (our estimate from the 107.3 eV that Ozaki et al., 2016 give for Si 2p, which we take for the doublet's centre). ", "known_errors": "Our lab check was on OH, water and small molecules on oxides, half of them on TiO₂. r²SCAN missed 14 measured shifts between two lines of one element in one sample by 0.30 eV on average, or 11% of their mean size (HSE06 by 0.31 eV and PBEsol by 0.29 eV), and by 1.1 at most, and had the right sign in 14 of the 14 of 0.2 eV or more. It missed 4 distances between lines of unlike elements by 0.34 eV on average, or 0.16% (HSE06 by 0.26 eV and PBEsol by 0.53 eV), and by 0.5 at most. That met our own marks. It had no case like this one, with such a species on this sort of substrate, so these values' errors may be larger. A transition metal's own line in a compound is less sure: r²SCAN missed 6 measured shifts of Ti, Cr, Fe and Co between gases by 0.45 eV on average, or 18% (HSE06 by 0.30 eV). The scale of V is set in a metallic crystal, and carries over to other materials less well. On such scales r²SCAN's binding energies of gases were off from measurements by -0.1 to +0.1 eV for Sn, -1.2 to -0.3 eV for Ti, -1.1 to -0.3 eV for Cr, +0.3 to +0.4 eV for Fe and +0.2 to +0.9 eV for Co (at most 0.3%), and no other element was tested. A distance between such a line and another element's has that error too, and shifts between like compounds should be surer. On the molecules by which we chose the PAW files, r²SCAN's shifts differed on average from those of all-electron PySCF, whose whole core relaxes, by 0.21 eV for V (5%; 2 molecules; 0.01 eV in the final-state part alone), 0.03 eV for O (2%; 8 molecules; 0.05 eV in the final-state part alone), 0.05 eV for C (1%; 10 molecules; 0.03 eV in the final-state part alone) and 0.18 eV for Si (7%; 6 molecules; 0.11 eV in the final-state part alone). In tests on a few insulators and semiconductors, a line moved by 0.03 eV on average and 0.16 at most with the holes twice as far apart, at the same coverage (21 holes, in PBEsol); by 0.03 eV on average and 0.10 at most with a thicker slab (9 holes, in PBEsol); by 0.01 eV on average and 0.08 at most with a finer k-mesh (15 holes, in PBEsol); by 0.03 eV on average and 0.13 at most with a cutoff of 600 eV and exact projectors (9 holes, in r²SCAN). Between our thin slabs of one compound, the distance of the substrate's own lines from each other varies by up to about 0.4 eV (0.7 in SrTiO₃). No shift of a surface species from a free molecule was checked against measurements, and such a one also has the error of the face's vacuum level. The lines are for this coverage, and include the field of the species in the other cells. In three PBEsol tests outside metals, a quarter of the coverage moved a line by 0.14 to 0.37 eV, or 14 to 27% of the species' change to the vacuum level. A line also depends on its structure: bonds 0.02 Å shorter moved one molecule's Hf 4f by 0.22 eV.", "substrate": {"about": "Its own lines are of a hole on one atom near the clean slab's middle, which is only 4 Å under its outermost atoms, moved by their initial-state shifts to the mean of that element's atoms there.", "binding_energy_eV": {"Si 2p3/2": {"r²SCAN": 108.64, "HSE06": 108.69, "PBEsol": 108.4}, "O 1s": {"r²SCAN": 537.97, "HSE06": 537.95, "PBEsol": 537.94}}, "electronic_permittivity_in_the_slab's_middle_in_r²SCAN": 2.2, "change_of_the_vacuum_level_from_the_clean_face's_in_r²SCAN_eV": -0.25}, "lines": [{"line": "V 2p3/2", "atom": "V1", "which_is": "V in C3H8O3V, bonded to 3 O, and to O of the surface", "atoms_like_it_with_itself": 1, "bond_lengths_ang": {"O": [1.6, 1.73, 1.77], "surface O": [1.78]}, "height_over_the_clean_face's_outermost_heavy_atom_ang": 1.2, "doubt": "Its energy was slow to settle, probably as electrons drifted into a level that the hole pulls down. So every functional's value may include some or all of that transfer, and a measured line may be split, or lie higher. ", "binding_energy_eV": {"r²SCAN": 523.18, "HSE06": 523.39, "PBEsol": 522.65}, "shifts": [{"from": "free VO(OiPr)3's V bonded to 4 O", "eV": {"r²SCAN": 0.85, "HSE06": 0.88, "PBEsol": 0.78}, "initial-state_part_in_r²SCAN_eV": 1.29, "final-state_part_in_r²SCAN_eV": -0.44}], "in_r²SCAN": {"bader_charge_without_and_with_the_hole_e": [2.21, 1.92], "species'_gain_of_bader_electrons_with_the_hole": 0.36, "correction_for_the_hole's_images_already_included_eV": 2.19}}, {"line": "O 1s", "atom": "O2", "which_is": "O in C3H8O3V, bonded to V", "atoms_like_it_with_itself": 1, "bond_lengths_ang": {"V": [1.6]}, "hydrogen_bonds": ["accepted from O, 1.92 Å from the H"], "height_over_the_clean_face's_outermost_heavy_atom_ang": 1.1, "binding_energy_eV": {"r²SCAN": 536.94, "HSE06": 537.04, "PBEsol": 537.0}, "shifts": [{"from": "the substrate's own line", "eV": {"r²SCAN": -1.04, "HSE06": -0.92, "PBEsol": -0.94}, "initial-state_part_in_r²SCAN_eV": 0.31, "final-state_part_in_r²SCAN_eV": -1.35}, {"from": "free VO(OiPr)3's O bonded to V", "eV": {"r²SCAN": 0.51, "HSE06": 0.5, "PBEsol": 0.44}, "initial-state_part_in_r²SCAN_eV": 0.99, "final-state_part_in_r²SCAN_eV": -0.48}], "in_r²SCAN": {"bader_charge_without_and_with_the_hole_e": [-0.84, -0.53], "species'_gain_of_bader_electrons_with_the_hole": 0.23, "correction_for_the_hole's_images_already_included_eV": 2.19}}, {"line": "C 1s", "atom": "C3", "which_is": "C in C3H8O3V, bonded to H, O and 2 C", "atoms_like_it_with_itself": 1, "bond_lengths_ang": {"H": [1.1], "O": [1.45], "C": [1.51, 1.52]}, "height_over_the_clean_face's_outermost_heavy_atom_ang": 2.6, "binding_energy_eV": {"r²SCAN": 292.18, "HSE06": 292.25, "PBEsol": 292.17}, "shifts": [{"from": "free VO(OiPr)3's C bonded to H, O and 2 C", "eV": {"r²SCAN": 0.23, "HSE06": 0.22, "PBEsol": 0.18}, "initial-state_part_in_r²SCAN_eV": 0.71, "final-state_part_in_r²SCAN_eV": -0.48}], "in_r²SCAN": {"bader_charge_without_and_with_the_hole_e": [0.46, -0.58], "species'_gain_of_bader_electrons_with_the_hole": 0.12, "correction_for_the_hole's_images_already_included_eV": 2.3}}, {"line": "O 1s", "atom": "O4", "which_is": "O in C3H8O3V, bonded to H and V", "atoms_like_it_with_itself": 1, "bond_lengths_ang": {"H": [0.98], "V": [1.77]}, "hydrogen_bonds": ["donated to O, 1.90 Å from the H"], "height_over_the_clean_face's_outermost_heavy_atom_ang": 1.8, "binding_energy_eV": {"r²SCAN": 537.51, "HSE06": 537.55, "PBEsol": 537.48}, "shifts": [{"from": "the substrate's own line", "eV": {"r²SCAN": -0.46, "HSE06": -0.4, "PBEsol": -0.46}, "initial-state_part_in_r²SCAN_eV": 0.23, "final-state_part_in_r²SCAN_eV": -0.69}, {"from": "free H2O's O bonded to 2 H", "eV": {"r²SCAN": -2.39, "HSE06": -2.35, "PBEsol": -2.42}, "initial-state_part_in_r²SCAN_eV": 0.82, "final-state_part_in_r²SCAN_eV": -3.21}], "in_r²SCAN": {"bader_charge_without_and_with_the_hole_e": [-1.16, -0.75], "species'_gain_of_bader_electrons_with_the_hole": 0.2, "correction_for_the_hole's_images_already_included_eV": 2.2}}, {"line": "O 1s", "atom": "O5", "which_is": "O in C3H8O3V, bonded to C and V", "atoms_like_it_with_itself": 1, "bond_lengths_ang": {"C": [1.45], "V": [1.73]}, "height_over_the_clean_face's_outermost_heavy_atom_ang": 2.3, "binding_energy_eV": {"r²SCAN": 537.52, "HSE06": 537.53, "PBEsol": 537.58}, "shifts": [{"from": "the substrate's own line", "eV": {"r²SCAN": -0.46, "HSE06": -0.42, "PBEsol": -0.36}, "initial-state_part_in_r²SCAN_eV": 0.58, "final-state_part_in_r²SCAN_eV": -1.04}, {"from": "free VO(OiPr)3's O bonded to C and V", "eV": {"r²SCAN": 0.7, "HSE06": 0.68, "PBEsol": 0.66}, "initial-state_part_in_r²SCAN_eV": 1.25, "final-state_part_in_r²SCAN_eV": -0.55}], "in_r²SCAN": {"bader_charge_without_and_with_the_hole_e": [-1.01, -0.63], "species'_gain_of_bader_electrons_with_the_hole": 0.2, "correction_for_the_hole's_images_already_included_eV": 2.24}}, {"line": "C 1s", "atom": "C6", "which_is": "C in C3H8O3V, bonded to 3 H and C", "atoms_like_it_with_itself": 2, "bond_lengths_ang": {"H": [1.09, 1.09, 1.09], "C": [1.52]}, "height_over_the_clean_face's_outermost_heavy_atom_ang": 1.4, "binding_energy_eV": {"r²SCAN": 290.12, "HSE06": 290.13, "PBEsol": 290.08}, "shifts": [{"from": "free VO(OiPr)3's C bonded to 3 H and C", "eV": {"r²SCAN": -0.19, "HSE06": -0.21, "PBEsol": -0.25}, "initial-state_part_in_r²SCAN_eV": 0.44, "final-state_part_in_r²SCAN_eV": -0.63}], "in_r²SCAN": {"bader_charge_without_and_with_the_hole_e": [-0.02, -1.12], "species'_gain_of_bader_electrons_with_the_hole": 0.08, "range_of_the_like_atoms'_initial-state_shifts_from_this_one_eV": [0.0, 0.11], "correction_for_the_hole's_images_already_included_eV": 2.22}}, {"line": "O 1s", "atom": "O7", "which_is": "surface O bonded to Si, and to V of the species", "atoms_like_it_with_itself": 1, "bond_lengths_ang": {"Si": [1.62], "species V": [1.78]}, "height_over_the_clean_face's_outermost_heavy_atom_ang": -0.4, "binding_energy_eV": {"r²SCAN": 537.22, "HSE06": 537.23, "PBEsol": 537.22}, "shifts": [{"from": "the substrate's own line", "eV": {"r²SCAN": -0.75, "HSE06": -0.72, "PBEsol": -0.72}, "initial-state_part_in_r²SCAN_eV": 0.09, "final-state_part_in_r²SCAN_eV": -0.84}], "in_r²SCAN": {"bader_charge_without_and_with_the_hole_e": [-1.35, -0.81], "correction_for_the_hole's_images_already_included_eV": 2.1}}], "agreement_of_the_functionals": {"shifts_whose_sign_they_agree_on": 10, "shifts_whose_sign_they_disagree_on": 0, "their_mean_span": "0.07 eV, or 9% of the shifts' mean size"}, "clean_face's_top_atoms'_binding_energies_in_r²SCAN_eV": ["O bonded to H and Si, 0.3 Å deep: 538.52", "O bonded to 2 Si, 1.3 Å deep: 538.13", "O bonded to 2 Si, 1.9 Å deep: 538.04", "O bonded to 2 Si, 2.9 Å deep: 537.98"], "structure": {"about": "In Å, with z along the outward normal. The atoms with lines are numbered, and the rest of the species and the slab's nearest atoms follow.", "cell_ang": [[12.857, 0.0, 0.0], [-2.052, 12.692, 0.0], [0.0, 0.0, 23.0]], "atoms": ["V1 0.00 0.00 0.00", "O2 0.95 -1.27 -0.16", "C3 -1.90 -1.66 1.39", "O4 0.89 1.43 0.53", "O5 -1.29 -0.39 1.09", "C6 -2.62 -2.17 0.16", "O7 -0.70 0.39 -1.59", "C -2.82 -1.45 2.58", "H -1.93 -2.30 -0.67", "H -3.07 -3.15 0.37", "H -3.42 -1.49 -0.14", "H -1.08 -2.34 1.66", "H -3.62 -0.76 2.31", "H -2.28 -1.06 3.43", "H -3.28 -2.40 2.86", "H 1.81 1.40 0.20", "Si -0.73 -0.24 -3.08", "O 3.05 0.79 -1.11", "H 2.23 -2.37 -1.08", "H 3.25 -0.15 -1.03", "H -0.29 3.39 -0.70", "O -0.12 0.85 -4.11", "O -2.24 -0.64 -3.49", "O 0.13 -1.60 -3.13", "O -1.00 -3.96 -2.55", "O -4.70 -0.71 -2.54", "O 3.04 -2.56 -1.58", "O -6.04 -2.41 -1.11", "O -2.62 -5.64 -1.19", "Si 3.20 1.45 -2.60", "O 1.84 2.25 -2.94", "Si -2.28 -4.94 -2.62", "O -3.58 -4.06 -3.00", "Si 0.67 2.26 -4.07", "O -3.53 1.60 -3.12", "Si -5.95 -1.74 -2.58", "O -0.92 3.98 -1.13", "Si 0.00 -3.16 -3.54"]}, "run_times": ["the ground state of a slab in VASP, in PBEsol and then r²SCAN and then HSE06, with its answer to a field (126 atoms): 1,554 s on 16 vCPUs (Intel Xeon).", "a core hole of a slab in VASP, in PBEsol and then r²SCAN and then HSE06, 7 runs (126 atoms): 748 to 1,600 s each on 16 vCPUs (AMD EPYC, Intel Xeon)."]}